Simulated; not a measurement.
{"property": "capture of carriers at a defect's level", "host": "α-Al₂O₃", "formula": "Al2O3", "space_group": "R-3c", "defect": "C on a site of Al next to an interstitial H", "symbol": "C_Al–H_i", "level": "(+2/+1)", "method": "Every value is calculated by DFT, and not measured, in our plane-wave PAW DFT code. Each is under its method's name: the screened hybrid HSE06; DD-r²SCAN, which is r²SCAN with a share of 1/ε∞ = 0.322 of unscreened exact exchange; the middle-range hybrid HISS; or plain r²SCAN, whose gap is too narrow. The cell has 190 sites, on r²SCAN's lattice, with one mean-value k-point and smooth cutoffs centred on 510 eV (HSE06 and HISS) and 540 eV (DD-r²SCAN and r²SCAN). Each charge's start came from a search of many sites, shapes and spins in r²SCAN and HSE06, on an earlier build. HSE06 relaxed those starts. To find two states that a downhill path joins, one charge's structure is then given the other charge and relaxed. Each method relaxed both states at those spins, and followed each along the line through the minima, with closed shells kept unpolarised. Lower electronic states were searched for at both minima's structures, and not at the other points. The points take a looser SCF tolerance than the default, which moved a test's energy by under 0.2 meV. Where the carrier leaves its orbital on the defect, the difference of the two curves is extended as a straight line. Levels have Kumagai and Oba's correction (Phys. Rev. B 89, 195205), and count from that method's own band edges. The ions beyond the cell are added, as a second vibration that a point charge displaces, to the relaxation energies, Huang–Rhys factors, light, barriers and cross-sections. Cross-sections follow Alkauskas, Yan and Van de Walle (Phys. Rev. B 90, 075202), on each method's anharmonic curves. All take HSE06's electron–phonon coupling with the bands within 26 meV of the edge, uncorrected for the cell's charge, and a point charge's Sommerfeld factor at HSE06's harmonic mean mass. That analysis is by our own code. There is no spin–orbit coupling, dispersion term, vibrational entropy or narrowing of the gap by vibrations.", "lab_check": {"result": "This kind missed most of the marks that were set before it was compared with measurements. Only its levels passed. The figures are HSE06's, mostly for Si, Ge and GaN, and no gate oxide or silicon nitride was checked.", "levels": "Passed in HSE06 and DD-r²SCAN, and missed in the other two. 55 of 57 were found, and missed by 0.13 eV on average (10% of the gap), and by up to 0.67. DD-r²SCAN's missed by 0.13, HISS's by 0.18 and r²SCAN's by 0.28. Differences within a host missed by 0.14 eV, which is 90% of their mean size, though those over 0.2 eV had the right sign in 93% of pairs. The only three in oxides (Ga₂O₃ and ZnO) were all about 0.4 eV too shallow (34 to 71% of their depth). HSE06's gaps of GaN and AlN are 8% too narrow, and the other hybrids' 5 to 16% too wide. Oxides' gaps may be further off.", "relaxation_energies": "Missed. 20 were too large by 0.17 eV on average (53% of the measured mean), as an offset and not a factor, and the other hybrids' were larger still. In GaN about 0.07 eV of that comes from how the measured ones are defined. Changes within a host were good to 28%, and those over 0.1 eV had the right sign in 96% of pairs. Ten phonon energies were 37% too low, largely as they leave out the ions beyond the cell.", "light": "Missed. All 16 energies were too low, by 0.45 eV on average (17%; DD-r²SCAN's missed by 12% and HISS's by 11%) and by up to 1.3 in ZnO, though changes over 0.2 eV within a host all had the right sign. Ten widths in GaN were within 11% on average, but their order was unreliable.", "cross_sections": "Missed badly. 30 of 44 got a value. The 16 that release under three times their relaxation energy were off by a median factor of 10, and by up to 10⁵. The other 14 were off by a median factor of about 6,000, and by up to 10¹⁰ or more, nearly all too low, as were all 7 at attractive centres.", "barriers": "Missed. The cross-sections' own had a value for only 11, which missed by 0.02 eV on average, or as much as their size. Of the 16 classical barriers on the curves, 8 were under 0.1 eV, and the rest were 0.12 to 2.3 eV. So a high barrier or a small cross-section here doesn't show that the real capture is slow."}, "known_error": "A random sample, of 69 levels of 25 defects, was repeated in HSE06 in a cell about twice as large, at one k-point. In gaps over 2 eV the levels moved by 0.3% of the gap on average, the relaxation energies by 1.5% of their mean and the barriers by 5% of theirs. In narrower gaps those were 1.3%, 7% and 27%, the last mostly in a few cases. Cross-sections typically moved under twofold, but at worst by over 10⁵ (in Ge). By the later, fuller set of those repeats, about one in nine distances between the minima, and one in seven Huang–Rhys factors, moved by 10% or more. Searching 26 crossings in all coordinates changed their barriers by about 20% of their mean, and lowered 5 by over 0.1 eV. In a small cell, VASP's HSE06 repeated 172 sums of the two relaxation energies to 0.3% of their mean in the wider gaps, and to 0.5% in the narrower. In one more it ended in another electronic state, and was 55% higher. A barrier that rests on an extended curve is rough. Searching 61 defects again, with three times the random moves, found a lower state at 7 of their 183 stable charges (4%).", "definitions": "Q is the mass-weighted distance along the straight line from the higher charge's minimum (x = 0) to the lower's (x = 1). A charge's relaxation energy is its energy at the other's structure above its own minimum. Its phonon energy is from the cell's curvature along Q about that minimum, and its Huang–Rhys factor counts the phonons in its relaxation. A barrier on the curves is the least classical energy at which the two states meet, with the carrier at its band's edge. Tunnelling or a crossing off the line can make a real activation energy far lower, and a repulsive centre's field adds to it. Marcus's is (released − λ)²/4λ, for the mean relaxation energy λ, where the two are within twofold. A capture is inverted if it releases more than the final charge's relaxation energy. Light's energies are vertical ones, between the level and that band's edge. They're given where they lie in the gap and both charges keep the carrier on the defect, and don't show that it glows. A width is at half height, for a Gaussian. It takes one vibration along the line for all those in the cell, and so is narrower than they would give wherever soft and stiff ones both take part. A cross-section is for direct capture by many phonons alone, into one final structure, and is the coefficient over √(3kT/m), with the density-of-states mass. It leaves out capture through excited or hydrogen-like states, other vibrations, Auger capture and light, so a real one can be far larger. The carrier is taken to be in its band, though many oxides trap holes by themselves. A host's atom between the sites, with an empty site beside it, has sometimes just swung aside by about 1 Å, with its bonds whole. A small v is a vacancy.", "notes_with_values_in_HSE06_unless_they_name_another_method": ["Some of these results are doubtful; see the notes after them."], "band_gap_eV": {"HSE06": 8.11, "DD-r²SCAN": 10.15, "HISS": 9.45, "r²SCAN": 7.15}, "level_above_valence_band_eV": {"HSE06": 4.13, "DD-r²SCAN": 5.11, "HISS": 4.75, "r²SCAN": 3.2}, "distance_between_the_minima_u½Å": {"HSE06": 1.57, "DD-r²SCAN": 1.58, "HISS": 1.56, "r²SCAN": 1.57}, "longest_move_of_an_atom_Å": {"HSE06": 0.25, "DD-r²SCAN": 0.24, "HISS": 0.24, "r²SCAN": 0.25}, "part_of_each_relaxation_energy_from_ions_beyond_the_cell_eV": 0.39, "states": [{"charge": 2, "net_spin_μB": 0, "structure_in_HSE06": "One H lies between the sites, with 1 O at 0.97 Å. One C lies 0.90 Å from a 6-fold site of Al, with 3 O at 1.28 to 1.30 Å. Those two atoms are 2.07 Å apart.", "relaxation_energy_eV": {"HSE06": 2.25, "DD-r²SCAN": 2.42, "HISS": 2.38, "r²SCAN": 2.16}, "phonon_energy_meV": {"HSE06": 82, "DD-r²SCAN": 84, "HISS": 84, "r²SCAN": 81}, "Huang_Rhys_factor": {"HSE06": 26.0, "DD-r²SCAN": 28.0, "HISS": 27.0, "r²SCAN": 25.0}}, {"charge": 1, "net_spin_μB": 1, "structure_in_HSE06": "One H lies between the sites, with 1 O at 0.98 Å. Those two atoms are 2.16 Å apart.", "relaxation_energy_eV": {"HSE06": 1.88, "DD-r²SCAN": 2.01, "HISS": 1.97, "r²SCAN": 1.87}, "phonon_energy_meV": {"HSE06": 78, "DD-r²SCAN": 81, "HISS": 80, "r²SCAN": 78}, "Huang_Rhys_factor": {"HSE06": 23.0, "DD-r²SCAN": 24.0, "HISS": 23.0, "r²SCAN": 23.0}}], "electron_capture": {"reaction": "C_Al–H_i(+2) + e⁻ → C_Al–H_i(+1)", "centre": "attractive", "energy_released_eV": {"HSE06": 3.98, "DD-r²SCAN": 5.04, "HISS": 4.7, "r²SCAN": 3.95}, "barrier_on_the_curves_eV": {"DD-r²SCAN": "not found, as the level stops moving"}, "Marcus's_barrier_eV": {"HSE06": 0.45, "DD-r²SCAN": 0.9, "HISS": 0.73, "r²SCAN": 0.46}, "emitted_light_eV": {"HSE06": 2.1, "DD-r²SCAN": 3.03, "HISS": 2.73, "r²SCAN": 2.08}, "its_width_at_0_K_eV": {"HSE06": 0.77, "DD-r²SCAN": 0.81, "HISS": 0.8, "r²SCAN": 0.77}, "absorbed_light_that_frees_the_carrier_eV": {"HSE06": 6.23, "DD-r²SCAN": 7.45, "HISS": 7.08, "r²SCAN": 6.11}, "doubts_on_the_cross_section": "An attractive centre often captures much faster through its hydrogen-like states.", "direct_multiphonon_cross_section_at_300_K_cm²": {"HSE06": 1.8e-19, "HISS": 6.1e-23, "r²SCAN": 2.3e-19}, "its_range_among_the_hybrids_in_decades": 3.5, "in_HSE06": {"coupling_eV_per_u½Å": 0.14, "coupling_taken_at": "C_Al–H_i(+1)", "Sommerfeld_factor_at_300_K": 20.0, "coefficient_at_300_K_cm³_per_s": 3.4e-12, "cross_section_cm²": {"150 K": 2.6e-19, "450 K": 2.9e-19}, "its_activation_energy_near_300_K_eV": 0.01}}, "hole_capture": {"reaction": "C_Al–H_i(+1) + h⁺ → C_Al–H_i(+2)", "centre": "repulsive", "energy_released_eV": {"HSE06": 4.13, "DD-r²SCAN": 5.11, "HISS": 4.75, "r²SCAN": 3.2}, "Marcus's_barrier_eV": {"HSE06": 0.52, "DD-r²SCAN": 0.95, "HISS": 0.76, "r²SCAN": 0.18}, "emitted_light_eV": {"HSE06": 1.88, "DD-r²SCAN": 2.69, "HISS": 2.37, "r²SCAN": 1.04}, "its_width_at_0_K_eV": {"HSE06": 0.99, "DD-r²SCAN": 1.04, "HISS": 1.04}, "absorbed_light_that_frees_the_carrier_eV": {"HSE06": 6.01, "DD-r²SCAN": 7.12, "HISS": 6.72, "r²SCAN": 5.07}, "direct_multiphonon_cross_section_at_300_K_cm²": {"HSE06": 1.6e-22, "DD-r²SCAN": "under 1e-24", "HISS": 7.1e-24, "r²SCAN": 2.6e-20}, "in_HSE06": {"coupling_eV_per_u½Å": 0.008, "coupling_taken_at": "C_Al–H_i(+2)", "Sommerfeld_factor_at_300_K": 0.0013, "coefficient_at_300_K_cm³_per_s": 1.2e-15, "cross_section_cm²": {"150 K": 1.4e-23, "450 K": 8.1e-22}, "its_activation_energy_near_300_K_eV": 0.1}}, "agreement_between_methods": {"the_level_lies": {"in the gap's upper half": "HSE06, DD-r²SCAN and HISS", "in the gap's lower half": "r²SCAN"}, "the_lower_barrier_on_the_curves_is": {"the hole's": "HSE06, HISS and r²SCAN"}, "the_electron's_capture_is": {"inverted": "HSE06, DD-r²SCAN, HISS and r²SCAN"}, "the_hole's_capture_is": {"inverted": "HSE06, DD-r²SCAN, HISS and r²SCAN"}, "range_of_λ_among_the_hybrids_as_percent_of_its_mean": 7}, "atoms_in_HSE06": {"orbital_that_takes_the_carrier": "By Löwdin's projections at x = 0.5 and one k-point, which can make like atoms differ, it has 57% on C1 (mostly p), 10% on O2 (mostly p), 10% on O3 (mostly p) and 8% on O4 (mostly p), and 0% on the half of the atoms that is furthest from the defect.", "bonds_and_near_distances_that_change_most_Å_from_+2_to_+1": ["Al2–O3 2.375 → 2.223", "Al4–O2 2.313 → 2.171", "Al5–O3 2.302 → 2.166", "O3–C1 1.283 → 1.383", "O2–C1 1.279 → 1.377", "Al3–O4 2.344 → 2.247"], "columns": "atom | place at x = 0, in Å from the defect's middle | move to x = 1, in Å | moments at x = 0 and 1, in μB | Bader charges likewise", "nearest_atoms": ["H1 | 0.08 -0.70 -0.76 | -0.03 0.09 0.03 | 0.00 0.00 | 0.62 0.64", "C1 | -0.08 0.70 0.76 | 0.01 -0.02 0.25 | 0.00 0.53 | 2.39 1.63", "O1 | 0.69 -0.74 -1.51 | -0.04 0.02 0.02 | 0.00 0.00 | -1.52 -1.54", "O2 | -0.73 1.79 0.79 | 0.01 0.07 -0.01 | 0.00 0.09 | -1.41 -1.43", "O3 | 1.21 0.67 0.77 | 0.09 -0.06 0.01 | 0.00 0.09 | -1.40 -1.43", "Al1 | -0.10 -2.19 -2.41 | -0.01 0.01 0.01 | 0.00 0.00 | 2.59 2.59", "Al2 | 2.37 -0.82 -0.67 | -0.05 0.05 0.04 | 0.00 0.01 | 2.59 2.59", "O5 | -1.62 0.61 -1.58 | 0.00 0.01 -0.02 | 0.00 0.00 | -1.70 -1.70", "O6 | -1.70 -2.16 -1.43 | -0.01 -0.01 -0.01 | 0.00 0.00 | -1.72 -1.72", "Al3 | -2.53 -0.65 -0.74 | 0.05 0.01 0.03 | 0.00 0.01 | 2.58 2.59", "Al4 | -0.01 3.38 -0.73 | -0.02 -0.07 0.04 | 0.00 0.01 | 2.59 2.59", "Al5 | 2.33 -0.80 2.13 | -0.02 0.03 -0.03 | 0.00 0.01 | 2.58 2.58"]}, "curves_in_HSE06": {"columns": "x | Q in u½Å | the cell's energy in eV above its own minimum, of C_Al–H_i(+2) | of C_Al–H_i(+1). Brackets mark a point that the curve leaves out, as one charge's electrons are changing their state there or before it, and a dash one that wasn't obtained.", "points": ["-1.17 | -1.83 | 2.592 | 5.226", "-0.85 | -1.33 | 1.394 | 3.996", "-0.55 | -0.87 | 0.598 | 3.019", "-0.27 | -0.42 | 0.141 | 2.191", "0.00 | 0.00 | 0.000 | 1.484", "0.25 | 0.39 | 0.122 | 0.898", "0.50 | 0.78 | 0.483 | 0.423", "0.75 | 1.18 | 1.068 | 0.110", "1.00 | 1.57 | 1.854 | 0.000", "1.28 | 2.01 | 2.946 | 0.148", "1.57 | 2.46 | 4.209 | 0.598", "1.88 | 2.94 | 5.661 | 1.387", "2.21 | 3.47 | (7.310) | 2.575"]}, "host_crystal": {"primitive_cell_Å": ["-4.7596 0.0000 0.0000", "2.3798 -4.1219 0.0000", "-2.3798 1.3740 4.3321"], "supercell_matrix": [[-2, -3, -1], [0, 2, -1], [3, 0, -1]], "nearest_image_Å": 12.7, "means_over_directions_in_r²SCAN": {"optical_permittivity": 3.1, "static_permittivity": 10.1, "mean_longitudinal_optical_phonon_meV": 108}, "masses_of_one_band_and_valley_in_HSE06": {"electron": {"density_of_states": 0.38, "harmonic_mean": 0.38}, "hole": {"density_of_states": 2.1, "harmonic_mean": 0.9}}}, "notes_on_the_results": {"notes_with_values_in_HSE06_unless_they_name_another_method": ["This C_Al–H_i(+2) lies 0.43 eV above the lowest that was found at that charge, and so is metastable. The level between the two charges' lowest states is at 4.57 eV from the valence band's edge.", "In C_Al–H_i(+1), C has left its site.", "C_Al–H_i(+1) is never the lowest charge (a negative U), by at least 1.12 eV: +2 and 0 are equal at 3.44 eV from the valence band's edge.", "In DD-r²SCAN the level stops moving along the line before it reaches the conduction band. An excited state, which an extended curve may follow, or other motions could still take it there, so this doesn't show that electrons are captured slowly."]}, "run_times": ["HSE06 relaxation and search for lower electronic states in our DFT code, 4 runs (191 atoms): 18 to 22 s each on one H100.", "HSE06 in our DFT code: both charges' relaxations, the points of both curves, and the searches for lower electronic states (191 atoms): 148 s on one H100.", "HSE06 relaxation of the perfect supercell, and band edges in the primitive cell, in our DFT code (190 atoms): 22 s on one H200.", "HSE06 electron–phonon couplings with the band edges in our DFT code (191 atoms): 111 s on one H100.", "DD-r²SCAN in our DFT code: both charges' relaxations, the points of both curves, and the searches for lower electronic states (191 atoms): 173 s on one H100.", "DD-r²SCAN relaxation of the perfect supercell, and band edges in the primitive cell, in our DFT code (190 atoms): 14 s on one H200.", "HISS in our DFT code: both charges' relaxations, the points of both curves, and the searches for lower electronic states (191 atoms): 200 s on one H100.", "HISS relaxation of the perfect supercell, and band edges in the primitive cell, in our DFT code (190 atoms): 28 s on one H200.", "r²SCAN in our DFT code: both charges' relaxations, the points of both curves, and the searches for lower electronic states (191 atoms): 755 s on 32 vCPUs (AMD EPYC 9755).", "r²SCAN relaxation of the perfect supercell, and band edges in the primitive cell, in our DFT code (190 atoms): 12 s on 32 vCPUs (AMD EPYC)."]}